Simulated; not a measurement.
{"formula": "HfZrAg2Ge4", "space_group": "P4mm", "property": "plasma frequency and Fermi velocity", "method": {"name": "r²SCAN", "program": "The DFT code and BoltzTraP2 26.3.1", "known_error": "In our tests on 28 metals, its plasma frequencies missed the measured ones by 13% in the median and were mostly too high, most of all in the magnets Fe and FeSn, at 1.7 and 2.6 times the measured."}, "notes": ["BoltzTraP2 interpolated the bands from 355 irreducible k-points. The sums over the Fermi surface are at 300 K, without spin–orbit coupling. The plasma frequency is Drude's, unscreened. All electrons are taken to have one mean free path λ, which isn't calculated. Correlations that make electrons heavier are left out."], "structure": {"cell": {"a": 3.853, "c": 9.641}, "sites": [["Hf", "1a", 0, 0, 0], ["Zr", "1b", 0.5, 0.5, 0.4472], ["Ag", "2c", 0.5, 0, 0.7254], ["Ge", "1a", 0, 0, 0.5213], ["Ge", "1b", 0.5, 0.5, 0.9296], ["Ge", "2c", 0.5, 0, 0.2223]], "relaxed_in": "r²SCAN", "starting_structure": "a calculated one from the Open Quantum Materials Database"}, "values": {"plasma_frequency_eV": 4.43, "rms_fermi_velocity_1e5_m_per_s": 5.94, "resistivity_times_mean_free_path_1e-16_ohm_m2": 15.9, "lowest_plasma_frequency_eV": 3.59, "highest_plasma_frequency_eV": 4.79, "resistivity_times_mean_free_path_along_best_axis_1e-16_ohm_m2": 14.0, "resistivity_times_mean_free_path_along_worst_axis_1e-16_ohm_m2": 22.0}, "ground_state": {"method": "r²SCAN", "program": "dft", "energy_above_hull_meV_per_atom": 79, "magnetic_order": "none"}, "notes_on_the_results": {"notes": ["The plasma frequency is 4.79 eV in the ab plane and 3.59 along c, with a root mean square of 4.43. On their own k-mesh, these sums have 0.38 states per eV and atom at the Fermi level.", "The resistivity times λ is 14.0 × 10⁻¹⁶ Ω m² in the ab plane and 22.0 along c, with a harmonic mean of 15.9."]}, "run_times": {"this_property": ["r²SCAN single point with band energies, 2 runs (8 atoms, 294 k-points): 39 s (bands at 60 k-points) and 58 s (bands at 147 k-points) on 4 vCPUs (Intel Xeon).", "r²SCAN single point with band energies, 3 runs (8 atoms, 294 k-points): from 21 s to 34 s (both of those: bands at 320 k-points) on 16 vCPUs (Intel Xeon), summing to 78 s.", "BoltzTraP2, band interpolation and Boltzmann transport, 3 runs (8 atoms, 4 bands): from 5 s (60 irreducible k-points) to 7 s (355 irreducible k-points) on 4 vCPUs (AMD EPYC), summing to 18 s.", "Together these used 28 vCPU-minutes."]}}